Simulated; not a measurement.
{"about": "The threshold displacement energy is the least kinetic energy that one atom of a crystal has to be given for a defect to be left behind. It decides which ions and electrons damage the crystal in plasma etching, ion implantation and electron microscopy, and it depends strongly on the direction of the kick.", "case": "O, bonded to 2 Ga and 2 Zn, in InGaZnO4 (layered, Ga/Zn-ordered structure), kicked in one direction (about 3° off the line of one of its bonds, away from that neighbour, 62° from pointing at a bonded neighbour)", "series": ["Displacing O, bonded to 2 Ga and 2 Zn, in InGaZnO4 (layered, Ga/Zn-ordered structure), as the kick's direction (indexed in axes of about 5.8, 3.3 and 8.6 Å) changes", "Displacing an atom Q, bonded to 2 X and 2 Z, in crystals AXZQ4 of the layered, Ga/Zn-ordered structure, with the kick's direction fixed (about 3° off the line of one of its bonds, away from that neighbour, 62° from pointing at a bonded neighbour), as the crystal changes"], "method": "Born–Oppenheimer molecular dynamics in r²SCAN, in VASP (plane waves to 400 eV, the PAW files In_d_GW, Ga_d_GW, Zn_GW, O_GW_new, the Γ point alone, no spin, and Gaussian smearing of 0.1 eV), in a cell of 182 atoms at the lattice constants of r²SCAN. One atom of the relaxed crystal is given the kick, and our own velocity Verlet integrator moves the atoms on VASP's forces. Friction on the half of the atoms that lie farthest from the kick stands in for the rest of the crystal. A trajectory ends once every atom is back on a site of its own element, though not necessarily its first one, or once the damage has stopped changing. What is left is then relaxed, and counts as damage if an atom is still out of place and the cell lies over 0.5 eV above the perfect one. The kick is raised in strides of 20%, or more while no atom gets far, and the first stride that leaves damage is halved. Where an atom first went over 1.8 bonds and came back, at under two thirds of the threshold, the kicks 9.5% on either side are tried too. This ordered crystal stands in for the films in chips, which are mostly amorphous.", "limits": "The nuclei are classical and start at rest, with no thermal or zero-point motion, which would blur the threshold. The electrons stay in their lowest state without spin, so excited states and doping play no part. The cell as a whole is neutral, though a vacancy and an interstitial in it can take opposite charges. Damage counts as lasting if it's still there at the end, however small the barrier to its healing, so much of it may not survive at room temperature. A stronger kick doesn't always leave more damage, and a narrow window of damage can be missed between the kicks that were tried, or below them.", "tests_of_the_method": "The cell's size, the friction and the rules for ending a trajectory were tested without DFT, on 180 thresholds in eight classical models of Si, diamond, SiC, GaN, CdTe, quartz and MgO, against longer runs in cells of about 4,000 atoms with no friction, and with the damage relaxed in both. Of the thresholds for any damage, 60% were the same and 86% within 20%, but 8% differed by over a factor of 1.5, and those for a vacancy and an interstitial did about as well. In the same models a search in steps of 9.5% found a lower window of damage in a tenth of the cases, a median 30% lower. The PAW files' errors at short range are from two free atoms' energy in r²SCAN, in VASP at 400 eV, less that with all electrons, in PySCF. Of 24 relaxed vacancy–interstitial pairs that were drawn at random (in Al2O3, AlN, GaAs, Ge, MgO, Si3N4, SiC, SiGe, SiO2), and run for 0.5 ps at about 250 K, 24 lasted. ", "lab_check": "In oxides this method missed its check against measurements. It sets r²SCAN's least threshold for a vacancy and an interstitial, over 10 to 16 directions, against one study's least threshold for each atom, as measured by irradiation with electrons: Al in Al2O3, 16.4 against 18 eV (−9%, Radiation Effects 74, 181 (1983)); O in Al2O3, 21.6 against 76 eV (−72%, Radiation Effects 74, 181 (1983)); O in MgO, 19.7 against 49 eV (−60%, J. Chem. Phys. 90, 807 (1989)). Other measurements for O in Al2O3 run from 40 to 90 eV. The median error is 60%, against a pass mark of 25%. Of the 3 pairs whose measured values differ by a factor of 1.5 or more, 3 are in the right order, against a mark of 80%, and the error in their log ratios is 81% of those ratios' size, against a mark of 50%. That is 3 of the 6 atoms that were planned, and the rest were left out for their cost and their little use in chips. Our damage may be among any element and has to last only a picosecond or less, whereas a measurement is put down to one element, and sees only defects that last far longer. The cause of the miss isn't known. These lowest pairs were each run for 0.5 ps at about 280 K and at 890 K. That of O in Al2O3 healed in one of its two runs, but the next lowest, at 23.7 eV, lasted, as did the other two.", "crystal_in_r²SCAN": {"name": "InGaZnO4 (layered, Ga/Zn-ordered structure)", "axes_in_which_directions_are_indexed_Å": {"a": [5.763, 0.0, 0.001], "b": [0.0, 3.3, 0.0], "c": [0.002, 0.0, 8.599]}, "volume_per_atom_Å³": 11.68, "masses_Da": {"In": 114.82, "Ga": 69.72, "Zn": 65.38, "O": 16.0}, "shortest_distance_between_the_supercell's_images_Å": 13.2, "the_struck_atom's_bonds_Å": {"Ga": [1.88, 2.16], "Zn": [1.97, 1.98]}, "the_struck_atom's_Bader_charge": -1.29, "mean_Bader_charges": {"In": 1.94, "Ga": 1.92, "Zn": 1.32, "O": -1.29}}, "direction": {"name": "about 3° off the line of one of its bonds, away from that neighbour, 62° from pointing at a bonded neighbour", "unit_vector": [-0.977, -0.004, -0.214], "atoms_near_its_line": [{"element": "Zn", "ahead_Å": 0.9, "aside_Å": 1.76}, {"element": "Zn", "ahead_Å": 0.92, "aside_Å": 1.75}, {"element": "O", "ahead_Å": 2.89, "aside_Å": 1.82}, {"element": "O", "ahead_Å": 2.91, "aside_Å": 1.8}, {"element": "Ga", "ahead_Å": 3.75, "aside_Å": 1.14}, {"element": "O", "ahead_Å": 4.22, "aside_Å": 0.97}]}, "threshold_displacement_energy_in_r²SCAN": {"for_any_lasting_damage": {"eV": 15.0, "between_eV": [14.3, 15.7]}, "for_a_vacancy_and_an_interstitial": {"eV": 15.0, "between_eV": [14.3, 15.7]}, "about": "Each is the middle of the two kicks that it lies between. The second needs an empty site: one that is left over when as many sites as possible are each given an atom of their own, within 0.8 of their shortest bond, or 0.65 for an atom of another element that has a nearer site. The second is usually sought up to three times the first, or 153 eV. The first also counts switched bonds and swapped atoms, if they cost over 0.5 eV. Either counts damage among any of the crystal's elements, and not only the struck one."}, "kicks_tried_in_r²SCAN": [{"kick_eV": 11.9, "outcome": "no damage: the crystal healed", "farthest_move_of_the_struck_atom_Å": 2.7, "most_kinetic_energy_of_another_atom_eV": 0.7, "fs": 157, "steps": 67, "drift_in_energy_as_percent_of_the_kick": -2.0}, {"kick_eV": 14.3, "outcome": "no damage: the crystal healed", "farthest_move_of_the_struck_atom_Å": 3.04, "most_kinetic_energy_of_another_atom_eV": 1.6, "fs": 279, "steps": 102, "drift_in_energy_as_percent_of_the_kick": -2.4}, {"kick_eV": 15.7, "outcome": "damage (empty sites: 1 O; atoms between sites or sharing one: 2 O)", "farthest_move_of_the_struck_atom_Å": 4.2, "most_kinetic_energy_of_another_atom_eV": 1.9, "stored_energy_eV": 5.98, "fs": 554, "steps": 177, "drift_in_energy_as_percent_of_the_kick": -6.0}, {"kick_eV": 17.2, "outcome": "damage (empty sites: 1 O; atoms between sites or sharing one: 2 O)", "farthest_move_of_the_struck_atom_Å": 4.27, "most_kinetic_energy_of_another_atom_eV": 3.2, "stored_energy_eV": 5.98, "fs": 550, "steps": 182, "drift_in_energy_as_percent_of_the_kick": -5.7}], "course_of_the_weakest_damaging_kick_in_r²SCAN": {"kick_eV": 15.7, "columns": ["fs", "the struck atom's distance from its site, Å", "its kinetic energy, eV", "the cell's potential energy, eV"], "rows": [[2.45, 0.33, 14.97, 0.73], [4.09, 0.55, 14.17, 1.57], [5.75, 0.77, 13.35, 2.39], [8.34, 1.09, 12.28, 3.36], [12.9, 1.62, 10.47, 4.82], [18.87, 2.24, 7.19, 7.43], [27.48, 2.86, 2.76, 11.24], [42.66, 3.39, 1.53, 9.07], [63.37, 3.79, 0.32, 10.48], [94.01, 4.15, 0.12, 11.5], [142.0, 3.83, 0.07, 10.11], [208.6, 3.66, 0.24, 9.97], [313.59, 3.55, 0.04, 9.63], [467.34, 3.83, 0.0, 8.56]], "highest_potential_energy": {"eV": 11.64, "as_percent_of_the_kick": 74, "fs": 97.5, "the_struck_atom's_distance_from_its_site_Å": 4.1}, "most_kinetic_energy_of_another_atom": {"element": "O", "eV": 1.95, "fs": 49.3}, "closest_approaches_Å": {"Ga–Ga": 2.92, "Ga–In": 3.31, "Ga–O": 1.62, "Ga–Zn": 2.77, "In–In": 3.15, "In–O": 1.92, "In–Zn": 3.26, "O–O": 1.37, "O–Zn": 1.75, "Zn–Zn": 2.77}, "error_of_the_PAW_files_for_two_free_atoms_that_close_as_percent_of_the_kick": {"Ga–O": 0.9, "In–O": 0.2, "O–O": 0.2, "O–Zn": 0.4}}, "what_it_leaves_in_r²SCAN": {"kick_eV": 15.7, "the_struck_atom_ends": "sharing a site of O with an atom of O, 3.6 Å from its start", "empty_sites": [{"element": "O", "from_the_struck_atom's_site_Å": 0.0}], "atoms_out_of_place": 2, "those_atoms": [{"atom": "the struck O (number 6)", "moved_Å": 3.64, "nearest_site": "O", "from_that_site_Å": 0.73, "from_the_nearest_empty_site_or_its_periodic_image_Å": 3.64, "shares_that_site_with_number": 105, "neighbours_Å": [["O", 1.46], ["Zn", 1.98], ["Zn", 1.98], ["Ga", 2.14]]}, {"atom": "another O (number 105)", "moved_Å": 0.94, "nearest_site": "O", "from_that_site_Å": 0.94, "from_the_nearest_empty_site_or_its_periodic_image_Å": 5.06, "shares_that_site_with_number": 6, "neighbours_Å": [["O", 1.46], ["Ga", 1.84], ["In", 2.36]]}], "atoms_that_took_a_like_atom's_site": 0, "stored_energy_eV": 5.98, "stored_as_percent_of_the_kick": 38}, "energies_by_method": {"about": "Single points in VASP, without spin, on the r²SCAN structures from the kick of 15.7 eV, each less the perfect cell's energy in the same method. They show how far the methods agree on the energies behind the threshold, and aren't thresholds themselves.", "potential_energy_of_its_highest_frame": {"r²SCAN": {"eV": 11.64}, "PBEsol": {"eV": 10.14, "percent_over_r²SCAN": -12.9}, "RPBE": {"eV": 11.13, "percent_over_r²SCAN": -4.4}, "HSE06": {"eV": 11.95, "percent_over_r²SCAN": 2.6}, "with_other_settings": {"r²SCAN on four k-points": {"eV": 12.78, "percent_over_r²SCAN": 9.7}, "r²SCAN at 900 eV, with the PAW files In_d_GW, Ga_d_GW, Zn_sv_GW, O_h_GW": {"eV": 11.68, "percent_over_r²SCAN": 0.3}}, "the_methods_agree_on_its_sign": true}, "energy_stored_in_the_relaxed_damage": {"r²SCAN": {"eV": 5.98}, "PBEsol": {"eV": 5.31, "percent_over_r²SCAN": -11.2}, "RPBE": {"eV": 5.48, "percent_over_r²SCAN": -8.3}, "HSE06": {"eV": 6.14, "percent_over_r²SCAN": 2.6}, "with_other_settings": {"r²SCAN on four k-points": {"eV": 6.27, "percent_over_r²SCAN": 4.8}, "r²SCAN at 900 eV, with the PAW files In_d_GW, Ga_d_GW, Zn_sv_GW, O_h_GW": {"eV": 6.01, "percent_over_r²SCAN": 0.6}}, "the_methods_agree_on_its_sign": true}, "spin": "In r²SCAN, a start from parallel moments on the atoms around the damage finds no lower state with spin."}, "projectiles_from_r²SCAN's_threshold_for_any_damage": {"about": "The least energy with which each could hand a free atom of this element 15.0 eV, in one head-on collision. These aren't a real ion's thresholds: it loses energy on its way in and pushes on several atoms at once, but in a compound can hand on more by way of another element's atom.", "ions_eV": {"H": 67.3, "He": 23.4, "B": 15.6, "F": 15.1, "Ar": 18.4, "As": 25.9, "Xe": 38.7}, "electron_keV": 99.7}, "doubts": ["Some of these results are doubtful; see the notes after them."], "structures": {"about": "Lengths are in Å, positions are Cartesian, and atoms are counted from 0.", "primitive_cell": {"symbols": ["In", "In", "Ga", "Ga", "Zn", "Zn", "O", "O", "O", "O", "O", "O", "O", "O"], "cell": [[5.7629, 0.0, 0.0012], [0.0, 3.3002, 0.0], [-2.0026, 0.0, 8.5986]], "positions": [[1.8802, 1.6501, 4.2999], [4.7616, 0.0, 4.3005], [-0.0501, 1.6501, 7.3654], [3.8104, 1.6501, 1.2344], [2.8194, 0.0, 7.2937], [0.9409, 0.0, 1.3061], [1.958, 1.6501, 0.9223], [1.8024, 1.6501, 7.6775], [3.8109, 1.6501, 3.1772], [-0.0506, 1.6501, 5.4226], [4.7297, 0.0, 1.0303], [-0.9694, 0.0, 7.5695], [0.902, 0.0, 3.2909], [2.8583, 0.0, 5.3089]]}, "struck_atom_of_the_primitive_cell": 6, "supercell_in_primitive_vectors": [[-2, -1, -1], [1, -2, -1], [1, -3, 1]], "struck_atom_of_the_supercell": {"number": 6, "starts_at": [-1.802, -8.25, -7.673]}, "supercell_after_the_kick_of_15.7_eV": {"symbols": ["In", "In", "Ga", "Ga", "Zn", "Zn", "O", "O", "O", "O", "O", "O", "O", "O", "In", "In", "Ga", "Ga", "Zn", "Zn", "O", "O", "O", "O", "O", "O", "O", "O", "In", "In", "Ga", "Ga", "Zn", "Zn", "O", "O", "O", "O", "O", "O", "O", "O", "In", "In", "Ga", "Ga", "Zn", "Zn", "O", "O", "O", "O", "O", "O", "O", "O", "In", "In", "Ga", "Ga", "Zn", "Zn", "O", "O", "O", "O", "O", "O", "O", "O", "In", "In", "Ga", "Ga", "Zn", "Zn", "O", "O", "O", "O", "O", "O", "O", "O", "In", "In", "Ga", "Ga", "Zn", "Zn", "O", "O", "O", "O", "O", "O", "O", "O", "In", "In", "Ga", "Ga", "Zn", "Zn", "O", "O", "O", "O", "O", "O", "O", "O", "In", "In", "Ga", "Ga", "Zn", "Zn", "O", "O", "O", "O", "O", "O", "O", "O", "In", "In", "Ga", "Ga", "Zn", "Zn", "O", "O", "O", "O", "O", "O", "O", "O", "In", "In", "Ga", "Ga", "Zn", "Zn", "O", "O", "O", "O", "O", "O", "O", "O", "In", "In", "Ga", "Ga", "Zn", "Zn", "O", "O", "O", "O", "O", "O", "O", "O", "In", "In", "Ga", "Ga", "Zn", "Zn", "O", "O", "O", "O", "O", "O", "O", "O"], "cell": [[-9.5233, -3.3002, -8.601], [7.7656, -6.6004, -8.5974], [3.7603, -9.9006, 8.5998]], "positions": [[-1.89, -8.26, -4.24], [1.01, -9.9, -4.26], [-3.84, -8.26, -1.23], [-0.12, -8.26, -7.34], [-0.93, -9.9, -1.27], [-2.65, -9.73, -7.31], [-5.01, -8.27, -9.4], [-1.99, -8.27, -0.93], [0.03, -8.27, -5.38], [-3.84, -8.26, -3.17], [0.93, -9.87, -7.58], [-4.75, -9.91, -1.01], [-2.82, -9.88, -5.31], [-0.9, -9.92, -3.25], [-1.9, -4.95, -4.32], [0.96, -6.61, -4.35], [-3.83, -4.95, -1.23], [0.06, -4.97, -7.39], [-1.01, -6.63, -1.32], [-2.68, -6.75, -7.31], [-1.8, -4.98, -7.69], [-1.98, -4.96, -0.93], [-0.01, -4.95, -5.47], [-3.82, -4.96, -3.18], [0.94, -6.65, -7.55], [-4.73, -6.6, -1.03], [-2.84, -6.63, -5.32], [-0.94, -6.6, -3.29], [3.89, -14.85, -4.29], [6.76, -16.49, -4.29], [2.01, -14.84, -1.22], [5.81, -14.85, -7.36], [4.81, -16.54, -1.3], [2.93, -16.5, -7.34], [3.95, -14.84, -7.67], [3.85, -14.85, -0.92], [5.81, -14.86, -5.42], [1.96, -14.88, -3.16], [6.74, -16.49, -7.58], [1.18, -16.56, -0.94], [2.92, -16.48, -5.35], [4.84, -16.53, -3.3], [3.88, -11.55, -4.3], [6.76, -13.2, -4.32], [1.96, -11.55, -1.2], [5.8, -11.55, -7.37], [4.84, -13.19, -1.3], [2.94, -13.2, -7.28], [3.94, -11.53, -7.67], [3.82, -11.55, -0.91], [5.8, -11.55, -5.43], [1.97, -11.55, -3.15], [6.73, -13.2, -7.56], [1.05, -13.21, -1.03], [2.9, -13.2, -5.29], [4.87, -13.2, -3.29], [1.86, -11.54, 4.28], [4.72, -13.19, 4.24], [-0.09, -11.54, 7.37], [3.83, -11.54, 1.23], [2.74, -13.19, 7.27], [0.95, -13.23, 1.31], [1.97, -11.56, 0.93], [1.77, -11.54, 7.68], [3.8, -11.53, 3.17], [-0.06, -11.54, 5.42], [4.74, -13.2, 1.06], [-0.99, -13.2, 7.56], [0.87, -13.2, 3.29], [2.81, -13.18, 5.29], [3.88, -8.26, -4.3], [6.77, -9.9, -4.32], [1.97, -8.24, -1.22], [5.8, -8.27, -7.4], [4.83, -9.92, -1.3], [2.91, -9.88, -7.3], [3.94, -8.24, -7.67], [3.84, -8.23, -0.91], [5.8, -8.29, -5.47], [1.96, -8.24, -3.15], [6.74, -9.92, -7.58], [1.05, -9.89, -1.01], [2.89, -9.9, -5.3], [4.87, -9.9, -3.29], [1.88, -8.24, 4.29], [4.76, -9.9, 4.33], [-0.07, -8.24, 7.37], [3.87, -8.23, 1.26], [2.81, -9.91, 7.28], [0.96, -9.89, 1.29], [2.01, -8.24, 0.93], [1.79, -8.25, 7.68], [3.81, -8.26, 3.2], [-0.05, -8.24, 5.41], [4.75, -9.89, 1.03], [-0.99, -9.89, 7.54], [0.89, -9.89, 3.28], [2.85, -9.9, 5.31], [3.85, -4.95, -4.12], [6.76, -6.62, -4.46], [1.69, -4.96, -1.28], [5.78, -4.95, -7.39], [5.03, -6.8, -1.37], [2.92, -6.6, -7.24], [3.92, -4.96, -7.7], [3.46, -4.96, -1.8], [5.76, -4.95, -5.45], [1.66, -4.95, -3.23], [6.72, -6.6, -7.56], [0.94, -6.66, -0.98], [2.92, -6.57, -5.25], [4.96, -6.66, -3.32], [1.88, -4.95, 4.31], [4.77, -6.61, 4.27], [-0.07, -4.94, 7.36], [3.93, -4.95, 1.26], [2.8, -6.6, 7.28], [0.97, -6.59, 1.27], [2.11, -4.96, 0.76], [1.79, -4.95, 7.67], [3.8, -4.95, 3.18], [-0.05, -4.94, 5.41], [4.84, -6.62, 1.14], [-0.97, -6.59, 7.56], [0.91, -6.58, 3.26], [2.86, -6.6, 5.3], [1.88, -1.65, 4.3], [4.77, -3.3, 4.28], [0.01, -1.67, 7.35], [3.84, -1.66, 1.25], [2.83, -3.31, 7.29], [0.97, -3.34, 1.27], [1.99, -1.67, 0.91], [1.83, -1.66, 7.66], [3.8, -1.63, 3.19], [-0.05, -1.63, 5.4], [4.82, -3.27, 1.11], [-0.96, -3.28, 7.57], [0.91, -3.31, 3.26], [2.86, -3.3, 5.3], [1.9, 1.65, 4.2], [4.75, 0.0, 4.33], [-0.04, 1.64, 7.09], [3.83, 1.65, 1.21], [2.79, 0.02, 7.33], [0.95, -0.02, 1.24], [1.97, 1.65, 0.93], [1.7, 1.65, 7.71], [3.83, 1.65, 3.16], [-0.06, 1.64, 5.26], [4.74, 0.0, 1.01], [-0.81, 0.04, 7.65], [0.93, -0.02, 3.23], [2.83, 0.03, 5.31], [7.64, -11.55, 4.3], [10.52, -13.18, 4.16], [5.71, -11.58, 7.37], [9.56, -11.53, 1.21], [8.78, -13.03, 7.26], [6.71, -13.19, 1.35], [7.7, -11.54, 0.93], [7.58, -11.58, 7.67], [9.57, -11.51, 3.15], [5.71, -11.57, 5.43], [10.47, -13.2, 1.05], [4.7, -13.17, 7.6], [6.68, -13.23, 3.35], [8.72, -13.15, 5.3], [7.65, -8.25, 4.31], [10.53, -9.9, 4.34], [5.71, -8.25, 7.37], [9.59, -8.24, 1.26], [8.59, -9.9, 7.31], [6.72, -9.86, 1.32], [7.74, -8.21, 0.95], [7.56, -8.26, 7.68], [9.59, -8.25, 3.2], [5.72, -8.24, 5.43], [10.49, -9.89, 1.02], [4.79, -9.91, 7.58], [6.66, -9.9, 3.31], [8.62, -9.9, 5.32]]}}, "notes_on_the_results": {"doubts": ["At 15.7 eV the total energy drifted by -0.9 eV, or 6% of the kick.", "On four k-points, r²SCAN's highest potential energy after the kick of 15.7 eV moves by +1.1 eV (10%), so the thresholds may depend on the k-points and the cell's size. "]}, "run_times": ["r²SCAN relaxation of the crystal's own cell in VASP (14 atoms): 1,549 s on 16 vCPUs (Intel Xeon).", "r²SCAN relaxation in VASP (182 atoms): 1,929 s on 32 vCPUs (Intel Xeon).", "a leg of a r²SCAN trajectory in VASP, 14 runs (182 atoms): 860 to 7,678 s each on 32 vCPUs (AMD EPYC, Intel Xeon).", "r²SCAN relaxation after a trajectory, in VASP, 2 runs (182 atoms): 2,106 to 2,463 s each on 32 vCPUs (AMD EPYC, Intel Xeon).", "single points in VASP (r²SCAN, PBEsol, RPBE), 3 runs (182 atoms): 800 to 899 s each on 32 vCPUs (AMD EPYC, Intel Xeon).", "single point in VASP (r²SCAN), 7 runs (182 atoms): 778 to 3,488 s each on 32 vCPUs (AMD EPYC, Intel Xeon).", "single points in VASP (r²SCAN, HSE06), 3 runs (182 atoms): 7,790 to 8,759 s each on 32 vCPUs (AMD EPYC, Intel Xeon).", "r²SCAN single point in VASP, with Bader's charges by critic2 (182 atoms): 679 s on 32 vCPUs (Intel Xeon)."]}